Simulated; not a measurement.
{"formula": "CaAu2ZnGa2", "space_group": "P-3m1", "property": "orbital make-up of the electronic states", "method": {"name": "r²SCAN, with Löwdin's projections of the states", "program": "our DFT code", "known_error": "In our tests on 61 crystals, our DFT code and VASP agreed within 0.05 eV on a centre and 1 point on a share nine times in ten, but another choice of orbitals often changes a share by 10 to 60% of itself, and typically moves a centre by 0.1 eV, or by 0.3 for an early metal's d and 0.7 for a metal's p."}, "notes": ["Our DFT code projects the states on free atoms' orbitals, made orthogonal by Löwdin's method, and our own script averages over energy, so counts and shares are approximate.", "A shell's centre is the mean energy of the middle 80% of its filled states, over all its element's atoms, and its marks are the means around their 10% and 90% points. Its count includes its share of the bonds, so a formally empty shell has one too.", "In our tests against measurement (in arXiv:1505.05245 and arXiv:2007.11150), r²SCAN put the d states of Zn and Cd 1.6 to 3.2 eV too high.", "Energies are from the Fermi level, and states are counted down to −12 eV, or −17 for Zn 3d, Ga 4s and Ga 4p. A shell may have gaps between its marks, so its centre is a mean and needn't be a level. Weight in a distant band can pull a mark far out, and the centre too.", "Densities of states are of both spins, and are converged to about 5%, except beside narrow peaks and in dips. Those at the Fermi level are averaged over about 0.1 eV, so beside a steep edge they take in its tail.", "The rest of the states lies in shells that aren't named, such as most elements' outer s, or in no orbital, as between the atoms. Most metals' empty p shells aren't projected on, so their neighbours' counts and shares take in part of that weight.", "The empty d shell of Ca is projected on for the shares, and not for the counts.", "The d shell of Ca is wide enough to take in part of the neighbours' states, so its weight at the Fermi level can be too high.", "These states are calculated without spin–orbit coupling, which would split Au 5d."], "structure": {"cell": {"a": 4.379, "c": 7.021}, "sites": [["Ca", "1a", 0, 0, 0], ["Au", "2d", "1/3", "2/3", 0.3089], ["Zn", "1b", 0, 0, 0.5], ["Ga", "2d", "1/3", "2/3", 0.7155]], "relaxed_in": "r²SCAN", "starting_structure": "a calculated one from the Alexandria database"}, "values": {"filled_shells": {"Au 5d": {"electrons_per_atom": 9.6, "centre_eV": -5.38, "lower_mark_eV": -6.7, "upper_mark_eV": -4.2}, "Zn 3d": {"electrons_per_atom": 10.0, "centre_eV": -7.85, "lower_mark_eV": -8.2, "upper_mark_eV": -7.1}, "Ga 4s": {"electrons_per_atom": 1.5, "centre_eV": -6.59, "lower_mark_eV": -9.4, "upper_mark_eV": -1.8}, "Ga 4p": {"electrons_per_atom": 2.8, "centre_eV": -3.26, "lower_mark_eV": -7.2, "upper_mark_eV": -0.5}}, "states_at_the_fermi_level_per_eV_per_atom": 0.31, "mean_states_per_eV_per_atom_in_ranges_from_the_fermi_level": {"−1.5 to 0 eV": 0.32, "−0.3 to 0 eV": 0.3, "0 to 0.3 eV": 0.33, "0 to 1.5 eV": 0.32}, "shares_at_the_fermi_level_percent": {"Ga 4p": 48, "Ca 3d": 21, "Au 5d": 9, "Ga 4s": 5, "the rest": 17}, "states_at_the_fermi_level_per_eV_per_atom_of_its_element": {"Ca 3d": 0.38, "Au 5d": 0.081, "Zn 3d": 0.008, "Ga 4s": 0.042, "Ga 4p": 0.45}}, "ground_state": {"method": "r²SCAN", "program": "our DFT code", "energy_above_hull_meV_per_atom": 47, "magnetic_order": "none"}, "notes_on_the_results": {"notes": ["Within 1.5 eV of the Fermi level the density of states, per eV and atom and averaged over about 0.1 eV, is highest (0.39) at the upper end of that range. Within 1.5 eV of the Fermi level it is lowest (0.28) at +1.20 eV."]}, "run_times": {"this_property": ["Our DFT code, r²SCAN single point with density of states, 2 runs (6 atoms, 405 k-points, 2,890-point k-mesh for the density of states): 8 to 10 s each on 16 vCPUs (AMD EPYC).", "Of these, the runs added for the analysis of the shells (methods run: r²SCAN) used 2.1 vCPU-minutes.", "Of these, the runs added for the analysis of the Fermi level (methods run: r²SCAN) used 2.7 vCPU-minutes.", "A calculation may also rest on runs that weren't added for it."]}}